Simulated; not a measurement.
{"series": "on several surfaces: first SiHCl₃ binds at X–H and loses Cl as HCl; and in this step the radical NH₂ takes a hydrogen from the grafted group's central atom", "what_changes": "the surface", "about": "These values are gathered from the members' own records, and the series may have further members that aren't given here. A pair of members is compared in the methods that have both. The methods disagree on it if two put it in opposite orders, each by more than any stated margin, and it's otherwise too close to tell if one is within that margin. Signs are counted likewise. A percentage is null where the mean size is within the margin. Agreement between methods doesn't show that they're right.", "quantities": [{"quantity": "the barrier from the lowest earlier minimum on the surface to the saddle, in eV", "methods_and_checks": ["Plane-wave PAW DFT on slabs in VASP 6.6.1, with no zero-point terms. A learned potential proposed the structures, r²SCAN+rVV10 converged them, and any other method is a single point on those. This sort of step hasn't been checked against measurements. Where 17 of our saddles' energies from the gas were set against experiments, mostly for small molecules on silicon and metals, r²SCAN+rVV10 was off by 0.38 eV on average (70% of their mean size), and too low in 16. On the same structures the error was 0.30 eV (55%) in rev-vdW-DF2, 0.28 eV (51%) in RPBE. These checks, and any counts of repeated searches, are from calculations in our DFT code, another code. On our DFT code's structures for 81 cases, VASP's barriers and energies differed from that code's by a mean 0.016 eV in r²SCAN+rVV10 (1.4% of their mean size), by 0.009 eV or less in HSE06-D3(BJ) and RPBE (under 1%), and by 0.031 eV in rev-vdW-DF2 (3%). In the 38 quickest of 64 cases that were repeated whole, r²SCAN+rVV10's values differed by a median 0.013 eV (1%). But three of those searches ended with another path or site, and had values up to fourfold, or 1.5 eV, apart. RPBE has no dispersion term, so can put a state that dispersion binds, as it does a large adsorbed molecule, far too high. The methods' agreement is therefore also counted without it. A value “on a cluster” is a hybrid's on the slab, corrected to the named method on a cluster that is cut from it, and so isn't independent of that hybrid's."], "members": [{"member": "α-cristobalite SiO₂(101) with 4.9 single silanols per nm²", "note": "Its own record lists a doubt. Its radical was aimed by rule, with no wider search. It takes a hydrogen bond from an OH neither at the path's start nor at its top saddle.", "r²SCAN+rVV10": 0.08, "CCSD(T) on a cluster": 0.27, "HSE06-D3(BJ)": 0.1, "rev-vdW-DF2": -0.03, "RPBE": 0.07, "ωB97M-V on a cluster": 0.23}, {"member": "β-Si₃N₄(0001) with 6.0 NH₂ and 6.0 NH per nm²", "note": "Its radical was aimed by rule, with no wider search.", "r²SCAN+rVV10": 0.08, "CCSD(T) on a cluster": 0.27, "HSE06-D3(BJ)": 0.1, "rev-vdW-DF2": -0.03, "RPBE": 0.02, "ωB97M-V on a cluster": 0.24}], "agreement": {"margin": 0.03, "all methods but CCSD(T) on a cluster and RPBE and ωB97M-V on a cluster": {"on_each_member's_sign": {"agree": 0, "disagree": 0, "too_close_to_tell": 2}, "on_each_pair's_order": {"agree": 0, "disagree": 0, "too_close_to_tell": 1}}, "all methods": {"on_each_member's_sign": {"agree": 0, "disagree": 0, "too_close_to_tell": 2}, "on_each_pair's_order": {"agree": 0, "disagree": 0, "too_close_to_tell": 1}}, "HSE06-D3(BJ) against r²SCAN+rVV10": {"on_each_member's_sign": {"agree": 2, "disagree": 0}, "on_each_pair's_order": {"agree": 0, "disagree": 0, "too_close_to_tell": 1}, "mean_difference": 0.02, "mean_absolute_difference_as_percent_of_the_mean_size": 25.0, "mean_absolute_difference_in_changes_between_members_as_percent_of_their_mean_size": null}, "rev-vdW-DF2 against r²SCAN+rVV10": {"on_each_member's_sign": {"agree": 0, "disagree": 0, "too_close_to_tell": 2}, "on_each_pair's_order": {"agree": 0, "disagree": 0, "too_close_to_tell": 1}, "mean_difference": -0.11, "mean_absolute_difference_as_percent_of_the_mean_size": 137.5, "mean_absolute_difference_in_changes_between_members_as_percent_of_their_mean_size": null}, "CCSD(T) on a cluster against r²SCAN+rVV10": {"on_each_member's_sign": {"agree": 2, "disagree": 0}, "on_each_pair's_order": {"agree": 0, "disagree": 0, "too_close_to_tell": 1}, "mean_difference": 0.19, "mean_absolute_difference_as_percent_of_the_mean_size": 237.5, "mean_absolute_difference_in_changes_between_members_as_percent_of_their_mean_size": null}, "RPBE against r²SCAN+rVV10": {"on_each_member's_sign": {"agree": 1, "disagree": 0, "too_close_to_tell": 1}, "on_each_pair's_order": {"agree": 0, "disagree": 0, "too_close_to_tell": 1}, "mean_difference": -0.035, "mean_absolute_difference_as_percent_of_the_mean_size": 43.7, "mean_absolute_difference_in_changes_between_members_as_percent_of_their_mean_size": null}, "ωB97M-V on a cluster against r²SCAN+rVV10": {"on_each_member's_sign": {"agree": 2, "disagree": 0}, "on_each_pair's_order": {"agree": 0, "disagree": 0, "too_close_to_tell": 1}, "mean_difference": 0.155, "mean_absolute_difference_as_percent_of_the_mean_size": 193.8, "mean_absolute_difference_in_changes_between_members_as_percent_of_their_mean_size": null}}}, {"quantity": "the largest rise on the whole way from the reactants to the products, any desorption included, in eV", "methods_and_checks": ["Plane-wave PAW DFT on slabs in VASP 6.6.1, with no zero-point terms. A learned potential proposed the structures, r²SCAN+rVV10 converged them, and any other method is a single point on those. This sort of step hasn't been checked against measurements. Where 17 of our saddles' energies from the gas were set against experiments, mostly for small molecules on silicon and metals, r²SCAN+rVV10 was off by 0.38 eV on average (70% of their mean size), and too low in 16. On the same structures the error was 0.30 eV (55%) in rev-vdW-DF2, 0.28 eV (51%) in RPBE. These checks, and any counts of repeated searches, are from calculations in our DFT code, another code. On our DFT code's structures for 81 cases, VASP's barriers and energies differed from that code's by a mean 0.016 eV in r²SCAN+rVV10 (1.4% of their mean size), by 0.009 eV or less in HSE06-D3(BJ) and RPBE (under 1%), and by 0.031 eV in rev-vdW-DF2 (3%). In the 38 quickest of 64 cases that were repeated whole, r²SCAN+rVV10's values differed by a median 0.013 eV (1%). But three of those searches ended with another path or site, and had values up to fourfold, or 1.5 eV, apart. RPBE has no dispersion term, so can put a state that dispersion binds, as it does a large adsorbed molecule, far too high. The methods' agreement is therefore also counted without it. A value “on a cluster” is a hybrid's on the slab, corrected to the named method on a cluster that is cut from it, and so isn't independent of that hybrid's."], "members": [{"member": "α-cristobalite SiO₂(101) with 4.9 single silanols per nm²", "note": "Its own record lists a doubt. Its radical was aimed by rule, with no wider search. It takes a hydrogen bond from an OH neither at the path's start nor at its top saddle.", "r²SCAN+rVV10": 0.11, "CCSD(T) on a cluster": 0.27, "HSE06-D3(BJ)": 0.1, "rev-vdW-DF2": 0.1, "RPBE": 0.07, "ωB97M-V on a cluster": 0.23}, {"member": "β-Si₃N₄(0001) with 6.0 NH₂ and 6.0 NH per nm²", "note": "Its radical was aimed by rule, with no wider search.", "r²SCAN+rVV10": 0.25, "CCSD(T) on a cluster": 0.27, "HSE06-D3(BJ)": 0.25, "rev-vdW-DF2": 0.24, "RPBE": 0.02, "ωB97M-V on a cluster": 0.24}], "agreement": {"margin": 0.03, "all methods but CCSD(T) on a cluster and RPBE and ωB97M-V on a cluster": {"on_each_member's_sign": {"agree": 2, "disagree": 0}, "on_each_pair's_order": {"agree": 1, "disagree": 0}}, "all methods": {"on_each_member's_sign": {"agree": 1, "disagree": 0, "too_close_to_tell": 1}, "on_each_pair's_order": {"agree": 0, "disagree": 1}}, "HSE06-D3(BJ) against r²SCAN+rVV10": {"on_each_member's_sign": {"agree": 2, "disagree": 0}, "on_each_pair's_order": {"agree": 1, "disagree": 0}, "mean_difference": -0.005, "mean_absolute_difference_as_percent_of_the_mean_size": 2.8, "mean_absolute_difference_in_changes_between_members_as_percent_of_their_mean_size": 7.1}, "rev-vdW-DF2 against r²SCAN+rVV10": {"on_each_member's_sign": {"agree": 2, "disagree": 0}, "on_each_pair's_order": {"agree": 1, "disagree": 0}, "mean_difference": -0.01, "mean_absolute_difference_as_percent_of_the_mean_size": 5.6, "mean_absolute_difference_in_changes_between_members_as_percent_of_their_mean_size": 0.0}, "CCSD(T) on a cluster against r²SCAN+rVV10": {"on_each_member's_sign": {"agree": 2, "disagree": 0}, "on_each_pair's_order": {"agree": 0, "disagree": 0, "too_close_to_tell": 1}, "mean_difference": 0.09, "mean_absolute_difference_as_percent_of_the_mean_size": 50.0, "mean_absolute_difference_in_changes_between_members_as_percent_of_their_mean_size": 100.0}, "RPBE against r²SCAN+rVV10": {"on_each_member's_sign": {"agree": 1, "disagree": 0, "too_close_to_tell": 1}, "on_each_pair's_order": {"agree": 0, "disagree": 1}, "mean_difference": -0.135, "mean_absolute_difference_as_percent_of_the_mean_size": 75.0, "mean_absolute_difference_in_changes_between_members_as_percent_of_their_mean_size": 135.7}, "ωB97M-V on a cluster against r²SCAN+rVV10": {"on_each_member's_sign": {"agree": 2, "disagree": 0}, "on_each_pair's_order": {"agree": 0, "disagree": 0, "too_close_to_tell": 1}, "mean_difference": 0.055, "mean_absolute_difference_as_percent_of_the_mean_size": 36.1, "mean_absolute_difference_in_changes_between_members_as_percent_of_their_mean_size": 92.9}}}, {"quantity": "the saddle's energy from the gas, in eV", "methods_and_checks": ["Plane-wave PAW DFT on slabs in VASP 6.6.1, with no zero-point terms. A learned potential proposed the structures, r²SCAN+rVV10 converged them, and any other method is a single point on those. This sort of step hasn't been checked against measurements. Where 17 of our saddles' energies from the gas were set against experiments, mostly for small molecules on silicon and metals, r²SCAN+rVV10 was off by 0.38 eV on average (70% of their mean size), and too low in 16. On the same structures the error was 0.30 eV (55%) in rev-vdW-DF2, 0.28 eV (51%) in RPBE. These checks, and any counts of repeated searches, are from calculations in our DFT code, another code. On our DFT code's structures for 81 cases, VASP's barriers and energies differed from that code's by a mean 0.016 eV in r²SCAN+rVV10 (1.4% of their mean size), by 0.009 eV or less in HSE06-D3(BJ) and RPBE (under 1%), and by 0.031 eV in rev-vdW-DF2 (3%). In the 38 quickest of 64 cases that were repeated whole, r²SCAN+rVV10's values differed by a median 0.013 eV (1%). But three of those searches ended with another path or site, and had values up to fourfold, or 1.5 eV, apart. RPBE has no dispersion term, so can put a state that dispersion binds, as it does a large adsorbed molecule, far too high. The methods' agreement is therefore also counted without it. A value “on a cluster” is a hybrid's on the slab, corrected to the named method on a cluster that is cut from it, and so isn't independent of that hybrid's."], "members": [{"member": "α-cristobalite SiO₂(101) with 4.9 single silanols per nm²", "note": "Its own record lists a doubt. Its radical was aimed by rule, with no wider search. It takes a hydrogen bond from an OH neither at the path's start nor at its top saddle.", "r²SCAN+rVV10": 0.03, "CCSD(T) on a cluster": 0.24, "HSE06-D3(BJ)": 0.04, "rev-vdW-DF2": -0.1, "RPBE": 0.07, "ωB97M-V on a cluster": 0.19}, {"member": "β-Si₃N₄(0001) with 6.0 NH₂ and 6.0 NH per nm²", "note": "Its radical was aimed by rule, with no wider search.", "r²SCAN+rVV10": -0.15, "CCSD(T) on a cluster": 0.06, "HSE06-D3(BJ)": -0.13, "rev-vdW-DF2": -0.28, "RPBE": -0.01, "ωB97M-V on a cluster": 0.01}], "agreement": {"margin": 0.03, "all methods but CCSD(T) on a cluster and RPBE and ωB97M-V on a cluster": {"on_each_member's_sign": {"agree": 1, "disagree": 1}, "on_each_pair's_order": {"agree": 1, "disagree": 0}}, "all methods": {"on_each_member's_sign": {"agree": 0, "disagree": 2}, "on_each_pair's_order": {"agree": 1, "disagree": 0}}, "HSE06-D3(BJ) against r²SCAN+rVV10": {"on_each_member's_sign": {"agree": 1, "disagree": 0, "too_close_to_tell": 1}, "on_each_pair's_order": {"agree": 1, "disagree": 0}, "mean_difference": 0.015, "mean_absolute_difference_as_percent_of_the_mean_size": 16.7, "mean_absolute_difference_in_changes_between_members_as_percent_of_their_mean_size": 5.6}, "rev-vdW-DF2 against r²SCAN+rVV10": {"on_each_member's_sign": {"agree": 1, "disagree": 0, "too_close_to_tell": 1}, "on_each_pair's_order": {"agree": 1, "disagree": 0}, "mean_difference": -0.13, "mean_absolute_difference_as_percent_of_the_mean_size": 144.4, "mean_absolute_difference_in_changes_between_members_as_percent_of_their_mean_size": 0.0}, "CCSD(T) on a cluster against r²SCAN+rVV10": {"on_each_member's_sign": {"agree": 0, "disagree": 1, "too_close_to_tell": 1}, "on_each_pair's_order": {"agree": 1, "disagree": 0}, "mean_difference": 0.21, "mean_absolute_difference_as_percent_of_the_mean_size": 233.3, "mean_absolute_difference_in_changes_between_members_as_percent_of_their_mean_size": 0.0}, "RPBE against r²SCAN+rVV10": {"on_each_member's_sign": {"agree": 0, "disagree": 0, "too_close_to_tell": 2}, "on_each_pair's_order": {"agree": 1, "disagree": 0}, "mean_difference": 0.09, "mean_absolute_difference_as_percent_of_the_mean_size": 100.0, "mean_absolute_difference_in_changes_between_members_as_percent_of_their_mean_size": 55.6}, "ωB97M-V on a cluster against r²SCAN+rVV10": {"on_each_member's_sign": {"agree": 0, "disagree": 0, "too_close_to_tell": 2}, "on_each_pair's_order": {"agree": 1, "disagree": 0}, "mean_difference": 0.16, "mean_absolute_difference_as_percent_of_the_mean_size": 177.8, "mean_absolute_difference_in_changes_between_members_as_percent_of_their_mean_size": 0.0}}}, {"quantity": "the adsorption energy, in eV", "methods_and_checks": ["Plane-wave PAW DFT on slabs in VASP 6.6.1, with no zero-point terms. A learned potential proposed the structures, r²SCAN+rVV10 converged them, and any other method is a single point on those. This sort of step hasn't been checked against measurements. Where 17 of our saddles' energies from the gas were set against experiments, mostly for small molecules on silicon and metals, r²SCAN+rVV10 was off by 0.38 eV on average (70% of their mean size), and too low in 16. On the same structures the error was 0.30 eV (55%) in rev-vdW-DF2, 0.28 eV (51%) in RPBE. These checks, and any counts of repeated searches, are from calculations in our DFT code, another code. On our DFT code's structures for 81 cases, VASP's barriers and energies differed from that code's by a mean 0.016 eV in r²SCAN+rVV10 (1.4% of their mean size), by 0.009 eV or less in HSE06-D3(BJ) and RPBE (under 1%), and by 0.031 eV in rev-vdW-DF2 (3%). In the 38 quickest of 64 cases that were repeated whole, r²SCAN+rVV10's values differed by a median 0.013 eV (1%). But three of those searches ended with another path or site, and had values up to fourfold, or 1.5 eV, apart. RPBE has no dispersion term, so can put a state that dispersion binds, as it does a large adsorbed molecule, far too high. The methods' agreement is therefore also counted without it. A value “on a cluster” is a hybrid's on the slab, corrected to the named method on a cluster that is cut from it, and so isn't independent of that hybrid's."], "members": [{"member": "α-cristobalite SiO₂(101) with 4.9 single silanols per nm²", "note": "Its own record lists a doubt. Its radical was aimed by rule, with no wider search. It takes a hydrogen bond from an OH neither at the path's start nor at its top saddle.", "r²SCAN+rVV10": -0.05, "CCSD(T) on a cluster": -0.03, "HSE06-D3(BJ)": -0.06, "rev-vdW-DF2": -0.06, "RPBE": 0.0, "ωB97M-V on a cluster": -0.05}, {"member": "β-Si₃N₄(0001) with 6.0 NH₂ and 6.0 NH per nm²", "note": "Its radical was aimed by rule, with no wider search.", "r²SCAN+rVV10": -0.24, "CCSD(T) on a cluster": -0.21, "HSE06-D3(BJ)": -0.23, "rev-vdW-DF2": -0.26, "RPBE": -0.02, "ωB97M-V on a cluster": -0.22}], "agreement": {"margin": 0.03, "all methods but CCSD(T) on a cluster and RPBE and ωB97M-V on a cluster": {"on_each_member's_sign": {"agree": 2, "disagree": 0}, "on_each_pair's_order": {"agree": 1, "disagree": 0}}, "all methods": {"on_each_member's_sign": {"agree": 0, "disagree": 0, "too_close_to_tell": 2}, "on_each_pair's_order": {"agree": 0, "disagree": 0, "too_close_to_tell": 1}}, "HSE06-D3(BJ) against r²SCAN+rVV10": {"on_each_member's_sign": {"agree": 2, "disagree": 0}, "on_each_pair's_order": {"agree": 1, "disagree": 0}, "mean_difference": 0.0, "mean_absolute_difference_as_percent_of_the_mean_size": 6.9, "mean_absolute_difference_in_changes_between_members_as_percent_of_their_mean_size": 10.5}, "rev-vdW-DF2 against r²SCAN+rVV10": {"on_each_member's_sign": {"agree": 2, "disagree": 0}, "on_each_pair's_order": {"agree": 1, "disagree": 0}, "mean_difference": -0.015, "mean_absolute_difference_as_percent_of_the_mean_size": 10.3, "mean_absolute_difference_in_changes_between_members_as_percent_of_their_mean_size": 5.3}, "CCSD(T) on a cluster against r²SCAN+rVV10": {"on_each_member's_sign": {"agree": 1, "disagree": 0, "too_close_to_tell": 1}, "on_each_pair's_order": {"agree": 1, "disagree": 0}, "mean_difference": 0.025, "mean_absolute_difference_as_percent_of_the_mean_size": 17.2, "mean_absolute_difference_in_changes_between_members_as_percent_of_their_mean_size": 5.3}, "RPBE against r²SCAN+rVV10": {"on_each_member's_sign": {"agree": 0, "disagree": 0, "too_close_to_tell": 2}, "on_each_pair's_order": {"agree": 0, "disagree": 0, "too_close_to_tell": 1}, "mean_difference": 0.135, "mean_absolute_difference_as_percent_of_the_mean_size": 93.1, "mean_absolute_difference_in_changes_between_members_as_percent_of_their_mean_size": 89.5}, "ωB97M-V on a cluster against r²SCAN+rVV10": {"on_each_member's_sign": {"agree": 2, "disagree": 0}, "on_each_pair's_order": {"agree": 1, "disagree": 0}, "mean_difference": 0.01, "mean_absolute_difference_as_percent_of_the_mean_size": 6.9, "mean_absolute_difference_in_changes_between_members_as_percent_of_their_mean_size": 10.5}}}, {"quantity": "the reaction energy, in eV", "methods_and_checks": ["Plane-wave PAW DFT on slabs in VASP 6.6.1, with no zero-point terms. A learned potential proposed the structures, r²SCAN+rVV10 converged them, and any other method is a single point on those. This sort of step hasn't been checked against measurements. Where 17 of our saddles' energies from the gas were set against experiments, mostly for small molecules on silicon and metals, r²SCAN+rVV10 was off by 0.38 eV on average (70% of their mean size), and too low in 16. On the same structures the error was 0.30 eV (55%) in rev-vdW-DF2, 0.28 eV (51%) in RPBE. These checks, and any counts of repeated searches, are from calculations in our DFT code, another code. On our DFT code's structures for 81 cases, VASP's barriers and energies differed from that code's by a mean 0.016 eV in r²SCAN+rVV10 (1.4% of their mean size), by 0.009 eV or less in HSE06-D3(BJ) and RPBE (under 1%), and by 0.031 eV in rev-vdW-DF2 (3%). In the 38 quickest of 64 cases that were repeated whole, r²SCAN+rVV10's values differed by a median 0.013 eV (1%). But three of those searches ended with another path or site, and had values up to fourfold, or 1.5 eV, apart. RPBE has no dispersion term, so can put a state that dispersion binds, as it does a large adsorbed molecule, far too high. The methods' agreement is therefore also counted without it. A value “on a cluster” is a hybrid's on the slab, corrected to the named method on a cluster that is cut from it, and so isn't independent of that hybrid's."], "members": [{"member": "α-cristobalite SiO₂(101) with 4.9 single silanols per nm²", "note": "Its own record lists a doubt. Its radical was aimed by rule, with no wider search. It takes a hydrogen bond from an OH neither at the path's start nor at its top saddle.", "r²SCAN+rVV10": -0.74, "CCSD(T) on a cluster": -0.65, "HSE06-D3(BJ)": -0.82, "rev-vdW-DF2": -0.92, "RPBE": -0.9, "ωB97M-V on a cluster": -0.7}, {"member": "β-Si₃N₄(0001) with 6.0 NH₂ and 6.0 NH per nm²", "note": "Its radical was aimed by rule, with no wider search.", "r²SCAN+rVV10": -0.83, "CCSD(T) on a cluster": -0.74, "HSE06-D3(BJ)": -0.91, "rev-vdW-DF2": -1.01, "RPBE": -1.0, "ωB97M-V on a cluster": -0.78}], "agreement": {"margin": 0.03, "all methods but CCSD(T) on a cluster and RPBE and ωB97M-V on a cluster": {"on_each_member's_sign": {"agree": 2, "disagree": 0}, "on_each_pair's_order": {"agree": 1, "disagree": 0}}, "all methods": {"on_each_member's_sign": {"agree": 2, "disagree": 0}, "on_each_pair's_order": {"agree": 1, "disagree": 0}}, "HSE06-D3(BJ) against r²SCAN+rVV10": {"on_each_member's_sign": {"agree": 2, "disagree": 0}, "on_each_pair's_order": {"agree": 1, "disagree": 0}, "mean_difference": -0.08, "mean_absolute_difference_as_percent_of_the_mean_size": 10.2, "mean_absolute_difference_in_changes_between_members_as_percent_of_their_mean_size": 0.0}, "rev-vdW-DF2 against r²SCAN+rVV10": {"on_each_member's_sign": {"agree": 2, "disagree": 0}, "on_each_pair's_order": {"agree": 1, "disagree": 0}, "mean_difference": -0.18, "mean_absolute_difference_as_percent_of_the_mean_size": 22.9, "mean_absolute_difference_in_changes_between_members_as_percent_of_their_mean_size": 0.0}, "CCSD(T) on a cluster against r²SCAN+rVV10": {"on_each_member's_sign": {"agree": 2, "disagree": 0}, "on_each_pair's_order": {"agree": 1, "disagree": 0}, "mean_difference": 0.09, "mean_absolute_difference_as_percent_of_the_mean_size": 11.5, "mean_absolute_difference_in_changes_between_members_as_percent_of_their_mean_size": 0.0}, "RPBE against r²SCAN+rVV10": {"on_each_member's_sign": {"agree": 2, "disagree": 0}, "on_each_pair's_order": {"agree": 1, "disagree": 0}, "mean_difference": -0.165, "mean_absolute_difference_as_percent_of_the_mean_size": 21.0, "mean_absolute_difference_in_changes_between_members_as_percent_of_their_mean_size": 11.1}, "ωB97M-V on a cluster against r²SCAN+rVV10": {"on_each_member's_sign": {"agree": 2, "disagree": 0}, "on_each_pair's_order": {"agree": 1, "disagree": 0}, "mean_difference": 0.045, "mean_absolute_difference_as_percent_of_the_mean_size": 5.7, "mean_absolute_difference_in_changes_between_members_as_percent_of_their_mean_size": 11.1}}}]}